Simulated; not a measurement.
{"formula": "ScVPd6", "space_group": "P4/mmm", "property": "magnetic ground state among collinear orders", "method": {"name": "r²SCAN", "program": "dft", "known_error": "On metals of V to Ni other than oxides and halides in our tests, it told rightly whether a magnet has a net moment or is an antiferromagnet in 82 of 96, made strong magnets' net moments 14% too large on average, and gave moments to 13 of 22 that have no magnetic order. Its competing phases and elements may have used any of our builds. Put on one zero, their energies agreed within 0.13 meV per atom in nine of ten, but about one magnetic run in fifty ended in another state."}, "notes": ["The moments are spins alone, and a site's is that within a sphere whose radius is about 0.4 of its atom's shortest bond.", "Plain r²SCAN's moments in the antiferromagnetic metals that we tested were about right where the measured ones are large, but 1 to 2 μB too high where those are about 2 μB or less. Plain r²SCAN also gives moments, small or large, to many metals that have no magnetic order."], "caution": "Some of these results are doubtful; see the notes after them.", "values": {"magnetic_order": "antiferromagnetic", "kind_of_order_is_decided_in_this_method": true, "net_moment_μB_per_formula_unit": 0.0, "site_moments_μB": {"V": [1.64, -1.64]}, "list_of_orders": [{"order": "the ground state's order (spins opposed in all of the V–V pairs at 3.91 Å and all at 7.89 Å)", "energy_meV_per_magnetic_atom": -59}, {"order": "spins opposed in all of the V–V pairs at 3.91 Å and none at 7.89 Å", "energy_meV_per_magnetic_atom": -33}, {"order": "spins opposed in none of the V–V pairs at 3.91 Å and all at 7.89 Å", "energy_meV_per_magnetic_atom": -15.6}, {"order": "parallel spins", "energy_meV_per_magnetic_atom": 0}]}, "structure": {"cell": {"a": 3.913, "c": 7.888}, "sites": [["Sc", "1a", 0, 0, 0], ["V", "1b", 0, 0, 0.5], ["Pd", "1c", 0.5, 0.5, 0], ["Pd", "1d", 0.5, 0.5, 0.5], ["Pd", "4i", 0, 0.5, 0.2585]], "relaxed_in": "r²SCAN", "starting_structure": "a calculated one from the Alexandria database"}, "ground_state": {"method": "r²SCAN", "program": "dft", "energy_above_hull_meV_per_atom": 0}, "notes_on_the_results": {"notes": ["By their coarse meshes of k-points, the list's energies can be several meV off.", "Spins are opposed in all of the V–V pairs at 3.91 Å and in none at 5.53 Å. The spins form alternating (111) layers, 2.6 Å apart.", "This is the lowest state found from seven collinear starts. The list's distances and energies, per V, are from rougher runs with fewer k-points, on the structure relaxed from parallel spins. With the full k-points, and relaxed only where that promised a gain, this state lies 42 meV per V below parallel spins. Relaxing this order promised next to no gain, so its structure is the one to which the parallel start relaxed. The list leaves out further states, from +6.0 up."]}}